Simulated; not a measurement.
{"formula": "Sc3Re2Si4", "space_group": "C2/c", "property": "orbital make-up of the electronic states", "method": {"name": "r²SCAN, with Löwdin's projections of the states", "program": "our DFT code", "known_error": "In our tests on 61 crystals, our DFT code and VASP agreed within 0.05 eV on a centre and 1 point on a share nine times in ten, but another choice of orbitals often changes a share by 10 to 60% of itself, and typically moves a centre by 0.1 eV, or by 0.3 for an early metal's d and 0.7 for a metal's p."}, "notes": ["Our DFT code projects the states on free atoms' orbitals, made orthogonal by Löwdin's method, and our own script averages over energy, so counts and shares are approximate.", "A shell's centre is the mean energy of the middle 80% of its filled states, over all its element's atoms, and its marks are the means around their 10% and 90% points. Its count includes its share of the bonds, so a formally empty shell has one too.", "Energies are from the Fermi level, and states are counted down to −12 eV, or −17 for Sc 3d and Si 3p. A shell may have gaps between its marks, so its centre is a mean and needn't be a level. Weight in a distant band can pull a mark far out, and the centre too.", "Densities of states are of both spins, and are converged to about 5%, except beside narrow peaks and in dips. Those at the Fermi level are averaged over about 0.1 eV, so beside a steep edge they take in its tail.", "The rest of the states lies in shells that aren't named, such as most elements' outer s, or in no orbital, as between the atoms. Most metals' empty p shells aren't projected on, so their neighbours' counts and shares take in part of that weight.", "The d shell of Sc is wide enough to take in part of the neighbours' states, so its weight in the filled states and at the Fermi level can be too high.", "These states are calculated without spin–orbit coupling, which would split Re 5d."], "values": {"filled_shells": {"Sc 3d": {"electrons_per_atom": 2.0, "centre_eV": -2.21, "lower_mark_eV": -6.3, "upper_mark_eV": -0.4}, "Re 5d": {"electrons_per_atom": 6.2, "centre_eV": -2.81, "lower_mark_eV": -6.0, "upper_mark_eV": -0.9}, "Si 3p": {"electrons_per_atom": 3.0, "centre_eV": -3.71, "lower_mark_eV": -7.3, "upper_mark_eV": -1.2}}, "states_at_the_fermi_level_per_eV_per_atom": 0.43, "mean_states_per_eV_per_atom_in_ranges_from_the_fermi_level": {"−1.5 to 0 eV": 0.52, "−0.3 to 0 eV": 0.36, "0 to 0.3 eV": 0.49, "0 to 1.5 eV": 0.48}, "shares_at_the_fermi_level_percent": {"Re 5d": 38, "Sc 3d": 37, "Si 3p": 14, "the rest": 10}, "states_at_the_fermi_level_per_eV_per_atom_of_its_element": {"Sc 3d": 0.49, "Re 5d": 0.75, "Si 3p": 0.14}}, "structure": {"cell": {"a": 19.567, "b": 5.347, "c": 13.677, "beta": 125.41}, "sites": [["Sc", "8f", 0.0827, 0.1143, 0.1597], ["Sc", "8f", 0.1162, 0.136, 0.4535], ["Sc", "8f", 0.1648, 0.3721, 0.8619], ["Re", "8f", 0.0251, 0.3878, 0.9236], ["Re", "8f", 0.2358, 0.0922, 0.7173], ["Si", "4e", 0, 0.3907, 0.25], ["Si", "4e", 0, 0.8575, 0.25], ["Si", "8f", 0.116, 0.388, 0.6255], ["Si", "8f", 0.1741, 0.2758, 0.0725], ["Si", "8f", 0.2284, 0.1193, 0.3905]], "relaxed_in": "r²SCAN", "starting_structure": "a calculated one from the Materials Project"}, "ground_state": {"method": "r²SCAN", "program": "our DFT code", "energy_above_hull_meV_per_atom": 0, "magnetic_order": "none"}, "notes_on_the_results": {"notes": ["Within 1.5 eV of the Fermi level the density of states, per eV and atom and averaged over about 0.1 eV, is highest (0.82) at the lower end of that range. Within 1.5 eV of the Fermi level it is lowest (0.34) at −0.10 eV."]}, "run_times": {"this_property": ["Our DFT code, r²SCAN single point with density of states (36 atoms, 7×7×7 k-mesh, 13×13×13 k-mesh for the density of states): 16 min on 16 vCPUs (AMD EPYC)."]}}